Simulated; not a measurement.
{"formula": "RbAg2F4", "space_group": "C2/c", "property": "refractive index and optical absorption", "method": {"name": "r²SCAN by independent particles, moved to HSE06's gap, without excitons, local fields, phonons or spin–orbit coupling", "program": "dft", "known_error": "We have no test on magnets, and in our tests on 54 other crystals with direct gaps over 1.2 eV, it missed the refractive index measured below the gap by 3% on average."}, "notes": ["The onsets share the error of HSE06's gap. We have no test on such magnets, and in our tests on 44 magnetic insulators of 3d metals HSE06 missed the measured gap by 0.7 eV on average.", "The remaining notes are on the crystal's structure and ground state.", "r²SCAN can choose the wrong magnetic order, or give one to a crystal that really has none."], "caution": "Some of these results are doubtful; see the notes after them.", "values": {"refractive_index_at_long_wavelengths": 1.93, "electronic_permittivity": 3.76, "refractive_index_at_589_nm": 1.23, "refractive_index_at_589_nm_by_polarisation": {"along b": 1.63, "at 49° from c": 1.07, "at 10° from a": 1.0}, "birefringence_at_long_wavelengths": 0.435, "birefringence_at_589_nm": 0.63, "abbe_number": null, "onset_of_direct_absorption_at_1_per_μm_eV": 1.77, "onset_above_band_gap_eV": 0.02, "onset_of_direct_absorption_at_10_per_μm_eV": 1.77, "direct_absorption_at_589_nm_per_μm": 34, "efficiency_of_an_ideal_solar_cell_0.5_μm_thick_by_direct_absorption_percent": 25.0}, "structure": {"cell": {"a": 8.715, "b": 11.734, "c": 6.057, "beta": 128.9}, "sites": [["Rb", "4e", 0, 0.38, 0.25], ["Ag", "4a", 0, 0, 0], ["Ag", "4c", 0.25, 0.25, 0], ["F", "8f", 0.1134, 0.1836, 0.5942], ["F", "8f", 0.2126, 0.4176, 0.8501]], "relaxed_in": "r²SCAN", "starting_structure": "a calculated one from the Alexandria database"}, "ground_state": {"method": "r²SCAN", "program": "dft", "energy_above_hull_meV_per_atom": 45, "magnetic_order": "antiferromagnetic", "kind_of_order_is_decided_in_this_method": false}, "notes_on_the_results": {"notes": ["Every transition is moved up by 1.22 eV, which makes the least direct gap 1.77 eV, as in HSE06. The band gap in HSE06 is 1.75 eV, and without phonons nothing is absorbed between the two.", "The transition across r²SCAN's least direct gap is weak: its Kane energy 2|p|²/m is 0.04 eV, as a mean over polarisations. No transition at that point up to 3.0 eV higher has a mean Kane energy of 1 eV. But absorption is strong just above that gap, so the transition across the least direct gap doesn't describe the edge.", "Up to 9 eV, the mean ε₂, smoothed by 0.1 eV, has 5 peaks, of which the lowest in energy and the most prominent are 7.2 at 1.9 eV, 1.8 at 5.1 eV, 2.0 at 5.8 eV and 2.0 at 7.3 eV.", "Light of 589 nm lies above the direct gap, so the index there is the real part of a complex one, which we haven't tested and which can change fast with the wavelength. The mean index doesn't rise from 656 nm to 486, where it is 2.81 and 1.29, so it has no Abbe number.", "The mean indices, the absorption, its onsets and the efficiency are from n and k averaged over the three principal polarisations, whose permittivities are the eigenvalues of the complex tensor. The electronic permittivity is the mean of those eigenvalues in the static limit, and so needn't be the mean index squared. At 589 nm the three polarisations have indices of 0.99, 1.08 and 1.63, and coefficients 4πk/λ of 10, 27 and 64 per μm. Where the polarisations differ much, a real film or powder can be far from their mean, depending on its grains' size and orientation. Strong transitions at lower photon energies push at least one polarisation's ε₁ near or below zero there. Local fields and those transitions' lifetimes would move and weaken that resonance, so the values at this wavelength are only rough.", "Sunlight (AM1.5G) offers 21.1 mA/cm² above the band gap of 1.75 eV, of which a film 500 nm thick on a mirror, with no reflection at its front, absorbs 18.7. With only the radiative loss of a perfect absorber with that gap, a film's efficiency would be 25.0%. That is as uncertain as the absorption near the edge.", "At photon energies where a polarisation has a negative ε₁ and an ε₂ under 0.05, it reflects light and hardly absorbs it, so its k counts as zero in the absorption, the onsets and the efficiency. That holds for a uniform film, and for these smeared lines, which have no far tails. Lines with tails could absorb much of that light, and so could a film of very fine grains, unless all three ε₁ are negative. Counting that k would raise the efficiency from 25.0 to 26.3%.", "The shift exceeds the gap that it corrects, so the strength of the absorption near the edge is uncertain. Where that absorption is strong, the index is uncertain too, even at long wavelengths. In a magnet one shift for all transitions is crude, and those within an ion's own shell, which colour many such crystals, are missing.", "The remaining notes are on the crystal's structure and ground state.", "The crystal's relaxation began in space group I4_1/a with 14 atoms in the primitive cell, and didn't keep that symmetry.", "Against the structure on which the magnetic orders were first compared, the lowest one's relaxation strains the crystal by up to 8.0% and shifts atoms by up to 0.13 Å.", "Without a U, the gap in r²SCAN of a compound with moments on an open d shell can be several times too narrow."]}, "run_times": {"this_property": ["HSE06 single point with band energies (28 atoms, 18 k-points, bands at 6 k-points, spin-polarised): 3.4 min on 16 vCPUs (Intel Xeon).", "r²SCAN single point with independent-particle optics (28 atoms, 216 k-points, 247 bands, k·p interpolation between the k-points, spin-polarised): 6.2 min on 16 vCPUs (Intel Xeon).", "r²SCAN single point with independent-particle optics (28 atoms, 216 k-points, 1 k-point for the optics, 38 empty bands, spin-polarised): 3.2 min on 16 vCPUs (Intel Xeon).", "Together these used 3.4 vCPU-hours."]}}